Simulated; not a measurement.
{"property": "capture of carriers at a defect's level", "host": "β-Ga₂O₃", "formula": "Ga2O3", "space_group": "C2/m", "defect": "N on a site of O next to an interstitial H", "symbol": "N_O–H_i", "level": "(+1/0)", "lies_on": "site 3 of O's 3 kinds (3 Ga at a mean 1.87 Å in the crystal)", "method": "Every value is calculated by DFT, and not measured, in our plane-wave PAW DFT code. Each is under its method's name: the screened hybrid HSE06; DD-r²SCAN, which is r²SCAN with a share of 1/ε∞ = 0.265 of unscreened exact exchange; the middle-range hybrid HISS; or plain r²SCAN, whose gap is too narrow. The cell has 170 sites, on r²SCAN's lattice, with one mean-value k-point and smooth cutoffs centred on 510 eV (HSE06 and HISS) and 540 eV (DD-r²SCAN and r²SCAN). Each charge's start came from a search of many sites, shapes and spins in r²SCAN and HSE06, on an earlier build. HSE06 relaxed those starts. To find two states that a downhill path joins, one charge's structure is then given the other charge and relaxed. Each method relaxed both states at those spins, and followed each along the line through the minima, with closed shells kept unpolarised. Lower electronic states were searched for at both minima's structures, and not at the other points. The points take a looser SCF tolerance than the default, which moved a test's energy by under 0.2 meV. Where the carrier leaves its orbital on the defect, the difference of the two curves is extended as a straight line. Levels have Kumagai and Oba's correction (Phys. Rev. B 89, 195205), and count from that method's own band edges. The ions beyond the cell are added, as a second vibration that a point charge displaces, to the relaxation energies, Huang–Rhys factors, light, barriers and cross-sections. Cross-sections follow Alkauskas, Yan and Van de Walle (Phys. Rev. B 90, 075202), on each method's anharmonic curves. All take HSE06's electron–phonon coupling with the bands within 26 meV of the edge, uncorrected for the cell's charge, and a point charge's Sommerfeld factor at HSE06's harmonic mean mass. That analysis is by our own code. There is no spin–orbit coupling, dispersion term, vibrational entropy or narrowing of the gap by vibrations.", "lab_check": {"result": "This kind missed most of the marks that were set before it was compared with measurements. Only its levels passed. The figures are HSE06's, mostly for Si, Ge and GaN, and no gate oxide or silicon nitride was checked.", "levels": "Passed in HSE06 and DD-r²SCAN, and missed in the other two. 55 of 57 were found, and missed by 0.13 eV on average (10% of the gap), and by up to 0.67. DD-r²SCAN's missed by 0.13, HISS's by 0.18 and r²SCAN's by 0.28. Differences within a host missed by 0.14 eV, which is 90% of their mean size, though those over 0.2 eV had the right sign in 93% of pairs. The only three in oxides (Ga₂O₃ and ZnO) were all about 0.4 eV too shallow (34 to 71% of their depth). HSE06's gaps of GaN and AlN are 8% too narrow, and the other hybrids' 5 to 16% too wide. Oxides' gaps may be further off.", "relaxation_energies": "Missed. 20 were too large by 0.17 eV on average (53% of the measured mean), as an offset and not a factor, and the other hybrids' were larger still. In GaN about 0.07 eV of that comes from how the measured ones are defined. Changes within a host were good to 28%, and those over 0.1 eV had the right sign in 96% of pairs. Ten phonon energies were 37% too low, largely as they leave out the ions beyond the cell.", "light": "Missed. All 16 energies were too low, by 0.45 eV on average (17%; DD-r²SCAN's missed by 12% and HISS's by 11%) and by up to 1.3 in ZnO, though changes over 0.2 eV within a host all had the right sign. Ten widths in GaN were within 11% on average, but their order was unreliable.", "cross_sections": "Missed badly. 30 of 44 got a value. The 16 that release under three times their relaxation energy were off by a median factor of 10, and by up to 10⁵. The other 14 were off by a median factor of about 6,000, and by up to 10¹⁰ or more, nearly all too low, as were all 7 at attractive centres.", "barriers": "Missed. The cross-sections' own had a value for only 11, which missed by 0.02 eV on average, or as much as their size. Of the 16 classical barriers on the curves, 8 were under 0.1 eV, and the rest were 0.12 to 2.3 eV. So a high barrier or a small cross-section here doesn't show that the real capture is slow."}, "known_error": "A random sample, of 69 levels of 25 defects, was repeated in HSE06 in a cell about twice as large, at one k-point. In gaps over 2 eV the levels moved by 0.3% of the gap on average, the relaxation energies by 1.5% of their mean and the barriers by 5% of theirs. In narrower gaps those were 1.3%, 7% and 27%, the last mostly in a few cases. Cross-sections typically moved under twofold, but at worst by over 10⁵ (in Ge). By the later, fuller set of those repeats, about one in nine distances between the minima, and one in seven Huang–Rhys factors, moved by 10% or more. Searching 26 crossings in all coordinates changed their barriers by about 20% of their mean, and lowered 5 by over 0.1 eV. In a small cell, VASP's HSE06 repeated 172 sums of the two relaxation energies to 0.3% of their mean in the wider gaps, and to 0.5% in the narrower. In one more it ended in another electronic state, and was 55% higher. A barrier that rests on an extended curve is rough. Searching 61 defects again, with three times the random moves, found a lower state at 7 of their 183 stable charges (4%).", "definitions": "Q is the mass-weighted distance along the straight line from the higher charge's minimum (x = 0) to the lower's (x = 1). A charge's relaxation energy is its energy at the other's structure above its own minimum. Its phonon energy is from the cell's curvature along Q about that minimum, and its Huang–Rhys factor counts the phonons in its relaxation. A barrier on the curves is the least classical energy at which the two states meet, with the carrier at its band's edge. Tunnelling or a crossing off the line can make a real activation energy far lower, and a repulsive centre's field adds to it. Marcus's is (released − λ)²/4λ, for the mean relaxation energy λ, where the two are within twofold. A capture is inverted if it releases more than the final charge's relaxation energy. Light's energies are vertical ones, between the level and that band's edge. They're given where they lie in the gap and both charges keep the carrier on the defect, and don't show that it glows. A width is at half height, for a Gaussian. It takes one vibration along the line for all those in the cell, and so is narrower than they would give wherever soft and stiff ones both take part. A cross-section is for direct capture by many phonons alone, into one final structure, and is the coefficient over √(3kT/m), with the density-of-states mass. It leaves out capture through excited or hydrogen-like states, other vibrations, Auger capture and light, so a real one can be far larger. The carrier is taken to be in its band, though many oxides trap holes by themselves. A host's atom between the sites, with an empty site beside it, has sometimes just swung aside by about 1 Å, with its bonds whole. A small v is a vacancy.", "notes_with_values_in_HSE06_unless_they_name_another_method": ["In this host HSE06 traps a hole with no defect, about 0.24 eV from its band's edge. So a defect binds one only by as much as its level is deeper than that.", "Some of these results are doubtful; see the notes after them."], "band_gap_eV": {"HSE06": 4.21, "DD-r²SCAN": 5.54, "HISS": 5.39, "r²SCAN": 3.02}, "level_above_valence_band_eV": {"HSE06": 2.61, "DD-r²SCAN": 3.48, "HISS": 3.34, "r²SCAN": 1.81}, "distance_between_the_minima_u½Å": {"HSE06": 2.0, "DD-r²SCAN": 2.01, "HISS": 2.04, "r²SCAN": 1.94}, "longest_move_of_an_atom_Å": {"HSE06": 0.2, "DD-r²SCAN": 0.18, "HISS": 0.17, "r²SCAN": 0.2}, "part_of_each_relaxation_energy_from_ions_beyond_the_cell_eV": 0.3, "states": [{"charge": 1, "net_spin_μB": 1, "structure_in_HSE06": "One N lies on a 3-fold site of O, with 3 Ga at 1.87 to 1.96 Å. One H lies between the sites, with 1 O at 1.04 Å. Those two atoms are 3.28 Å apart.", "relaxation_energy_eV": {"HSE06": 1.09, "DD-r²SCAN": 1.15, "HISS": 1.18, "r²SCAN": 1.01}, "phonon_energy_meV": {"HSE06": 41, "DD-r²SCAN": 42, "HISS": 41, "r²SCAN": 40}, "Huang_Rhys_factor": {"HSE06": 23.0, "DD-r²SCAN": 24.0, "HISS": 25.0, "r²SCAN": 22.0}}, {"charge": 0, "net_spin_μB": 0, "structure_in_HSE06": "One N lies on a 3-fold site of O, with 3 Ga at 1.79 to 1.85 Å. One H lies between the sites, with 1 O at 1.03 Å. Those two atoms are 3.27 Å apart.", "relaxation_energy_eV": {"HSE06": 1.12, "DD-r²SCAN": 1.18, "HISS": 1.21, "r²SCAN": 1.03}, "phonon_energy_meV": {"HSE06": 43, "DD-r²SCAN": 44, "HISS": 44, "r²SCAN": 42}, "Huang_Rhys_factor": {"HSE06": 23.0, "DD-r²SCAN": 24.0, "HISS": 25.0, "r²SCAN": 21.0}}], "electron_capture": {"reaction": "N_O–H_i(+1) + e⁻ → N_O–H_i(0)", "centre": "attractive", "energy_released_eV": {"HSE06": 1.6, "DD-r²SCAN": 2.06, "HISS": 2.05, "r²SCAN": 1.21}, "barrier_on_the_curves_eV": {"HSE06": 0.05, "DD-r²SCAN": 0.17, "HISS": 0.15, "r²SCAN": 0.01}, "Marcus's_barrier_eV": {"HSE06": 0.05, "DD-r²SCAN": 0.17, "HISS": 0.15, "r²SCAN": 0.01}, "emitted_light_eV": {"HSE06": 0.48, "DD-r²SCAN": 0.89, "HISS": 0.84, "r²SCAN": 0.18}, "its_width_at_0_K_eV": {"DD-r²SCAN": 0.58, "HISS": 0.59}, "absorbed_light_that_frees_the_carrier_eV": {"HSE06": 2.69, "DD-r²SCAN": 3.21, "HISS": 3.23, "r²SCAN": 2.22}, "doubts_on_the_cross_section": "An attractive centre often captures much faster through its hydrogen-like states.", "direct_multiphonon_cross_section_at_300_K_cm²": {"HSE06": 3e-17, "DD-r²SCAN": 2e-18, "HISS": 3.2e-18, "r²SCAN": 8.3e-17}, "its_range_among_the_hybrids_in_decades": 1.2, "in_HSE06": {"coupling_eV_per_u½Å": 0.0017, "coupling_taken_at": "N_O–H_i(0)", "Sommerfeld_factor_at_300_K": 7.7, "coefficient_at_300_K_cm³_per_s": 6.7e-10, "cross_section_cm²": {"150 K": 4.6e-17, "450 K": 2.5e-17}, "its_activation_energy_near_300_K_eV": -0.01}}, "hole_capture": {"reaction": "N_O–H_i(0) + h⁺ → N_O–H_i(+1)", "centre": "neutral", "energy_released_eV": {"HSE06": 2.61, "DD-r²SCAN": 3.48, "HISS": 3.34, "r²SCAN": 1.81}, "barrier_on_the_curves_eV": {"HSE06": 0.6, "DD-r²SCAN": 1.34, "HISS": 1.1, "r²SCAN": 0.18}, "Marcus's_barrier_eV": {"HSE06": 0.51, "DD-r²SCAN": 1.15, "HISS": 0.96, "r²SCAN": 0.15}, "emitted_light_eV": {"HSE06": 1.52, "DD-r²SCAN": 2.33, "HISS": 2.16, "r²SCAN": 0.8}, "its_width_at_0_K_eV": {"HSE06": 0.55, "DD-r²SCAN": 0.57, "HISS": 0.58, "r²SCAN": 0.53}, "absorbed_light_that_frees_the_carrier_eV": {"HSE06": 3.73, "DD-r²SCAN": 4.66, "HISS": 4.55, "r²SCAN": 2.85}, "direct_multiphonon_cross_section_at_300_K_cm²": {"HSE06": 1.2e-20, "DD-r²SCAN": "under 1e-24", "HISS": 1.4e-24, "r²SCAN": 3.7e-17}, "in_HSE06": {"coupling_eV_per_u½Å": 0.011, "coupling_taken_at": "N_O–H_i(+1)", "Sommerfeld_factor_at_300_K": 1.0, "coefficient_at_300_K_cm³_per_s": 7.1e-14, "cross_section_cm²": {"150 K": 3e-21, "450 K": 6.5e-20}, "its_activation_energy_near_300_K_eV": 0.09}}, "agreement_between_methods": {"the_level_lies": {"in the gap's upper half": "HSE06, DD-r²SCAN, HISS and r²SCAN"}, "the_lower_barrier_on_the_curves_is": {"the electron's": "HSE06, DD-r²SCAN, HISS and r²SCAN"}, "the_electron's_capture_is": {"inverted": "HSE06, DD-r²SCAN, HISS and r²SCAN"}, "the_hole's_capture_is": {"inverted": "HSE06, DD-r²SCAN, HISS and r²SCAN"}, "range_of_λ_among_the_hybrids_as_percent_of_its_mean": 7}, "atoms_in_HSE06": {"orbital_that_takes_the_carrier": "By Löwdin's projections at x = 0.5 and one k-point, which can make like atoms differ, it has 77% on N1 (mostly p), and 1% on the half of the atoms that is furthest from the defect.", "bonds_and_near_distances_that_change_most_Å_from_+1_to_0": ["Ga3–N1 1.963 → 1.851", "Ga1–N1 1.873 → 1.794", "Ga2–N1 1.889 → 1.812", "Ga3–O3 2.113 → 2.188", "Ga3–O5 2.094 → 2.159", "Ga3–O6 1.981 → 2.028"], "columns": "atom | place at x = 0, in Å from the defect's middle | move to x = 1, in Å | moments at x = 0 and 1, in μB | Bader charges likewise", "nearest_atoms": ["N1 | 0.14 1.53 -0.58 | 0.03 0.00 0.03 | 0.78 0.00 | -1.17 -1.66", "H1 | -0.14 -1.53 0.58 | 0.01 0.00 -0.01 | 0.00 0.00 | 0.64 0.64", "O1 | 0.03 -1.53 -0.45 | 0.02 -0.01 0.00 | 0.00 0.00 | -1.33 -1.34", "O2 | -0.39 -1.51 1.99 | -0.01 0.00 0.01 | 0.00 0.00 | -1.34 -1.35", "Ga1 | -0.97 0.06 -0.93 | 0.08 0.07 0.02 | 0.03 0.00 | 1.91 1.87", "Ga2 | -0.87 3.09 -0.89 | 0.08 -0.06 0.02 | 0.03 0.00 | 1.92 1.89", "Ga3 | 2.08 1.53 -0.27 | -0.07 0.00 -0.05 | 0.02 0.00 | 2.01 1.97", "Ga4 | -0.94 -3.12 -0.93 | 0.00 0.01 0.00 | 0.00 0.00 | 1.98 1.98", "Ga5 | 2.18 -1.52 -0.28 | 0.00 0.00 0.00 | 0.00 0.00 | 2.04 2.04", "O3 | 1.91 -0.04 1.14 | 0.01 -0.04 0.02 | 0.00 0.00 | -1.34 -1.35", "O4 | -0.41 1.53 2.04 | -0.04 0.00 0.19 | 0.05 0.00 | -1.32 -1.33", "O5 | 1.90 3.06 1.14 | 0.01 0.04 0.02 | 0.00 0.00 | -1.34 -1.35", "O6 | 3.94 1.52 0.41 | -0.04 0.00 0.00 | 0.00 0.00 | -1.34 -1.34"]}, "curves_in_HSE06": {"columns": "x | Q in u½Å | the cell's energy in eV above its own minimum, of N_O–H_i(+1) | of N_O–H_i(0). Brackets mark a point that the curve leaves out, as one charge's electrons are changing their state there or before it, and a dash one that wasn't obtained.", "points": ["-1.84 | -3.68 | 2.596 | (5.357)", "-1.35 | -2.69 | 1.398 | (3.952)", "-0.88 | -1.75 | 0.598 | 2.708", "-0.42 | -0.84 | 0.139 | 1.627", "0.00 | 0.00 | 0.000 | 0.827", "0.25 | 0.50 | 0.049 | 0.471", "0.50 | 1.00 | 0.197 | 0.212", "0.75 | 1.50 | 0.445 | 0.054", "1.00 | 2.00 | 0.794 | 0.000", "1.41 | 2.81 | 1.575 | 0.145", "1.82 | 3.64 | 2.650 | 0.608", "2.24 | 4.47 | (3.964) | 1.409", "2.66 | 5.32 | (5.236) | 2.612"]}, "repeats": {"HSE06_in_80_sites_at_one_k_point": {"level_above_valence_band_eV": 2.6, "distance_u½Å": 1.86, "relaxation_energies_eV": [1.08, 1.12], "barriers_eV": {"electron": 0.05, "hole": 0.6}, "sum_of_that_cell's_own_two_relaxation_energies_at_those_structures_eV": {"HSE06 in our DFT code": 1.446, "HSE06 in VASP 6.6.1, at 600 eV": 1.447, "the RPA on HSE06's orbitals, in our DFT code, for which one k-point is rough, above all in a narrow gap": 1.454}}, "HSE06_in_340_sites_at_one_k_point": {"level_above_valence_band_eV": 2.62, "distance_u½Å": 2.02, "relaxation_energies_eV": [1.09, 1.13], "barriers_eV": {"electron": 0.05, "hole": 0.61}, "cross_sections_at_300_K_cm²": {"electron": 2.9e-17, "hole": 7.7e-21}}}, "host_crystal": {"primitive_cell_Å": ["0.0000 3.0398 0.0000", "-1.3888 0.0000 5.6410", "6.1283 -1.5199 0.0022"], "supercell_matrix": [[-2, -2, -1], [-4, 1, 0], [1, -1, -2]], "nearest_image_Å": 12.6, "means_over_directions_in_r²SCAN": {"optical_permittivity": 3.78, "static_permittivity": 11.0, "mean_longitudinal_optical_phonon_meV": 80}, "masses_of_one_band_and_valley_in_HSE06": {"electron": {"density_of_states": 0.27, "harmonic_mean": 0.27}, "hole": {"density_of_states": 3.7, "harmonic_mean": 3.6}}}, "notes_on_the_results": {"notes_with_values_in_HSE06_unless_they_name_another_method": ["N_O–H_i(+1) is never the lowest charge (a negative U), by at least 0.18 eV: +2 and 0 are equal at 1.17 eV from the valence band's edge.", "This N_O–H_i(0) lies 1.62 eV above the lowest that was found at that charge, and so is metastable. The level between the two charges' lowest states is at 0.99 eV from the valence band's edge."]}, "run_times": ["HSE06 relaxation and search for lower electronic states in our DFT code, 4 runs (171 atoms): 22 to 78 s each on one H100.", "HSE06 in our DFT code: both charges' relaxations, the points of both curves, and the searches for lower electronic states, 3 runs (81 to 341 atoms): 115 to 561 s each on one H100.", "HSE06 relaxation of the perfect supercell, and band edges in the primitive cell, in our DFT code, 3 runs (80 to 340 atoms): 13 to 27 s each on one H200.", "HSE06 electron–phonon couplings with the band edges in our DFT code, 2 runs (171 to 341 atoms): 167 to 812 s each on one H100.", "DD-r²SCAN in our DFT code: both charges' relaxations, the points of both curves, and the searches for lower electronic states (171 atoms): 259 s on one H100.", "DD-r²SCAN relaxation of the perfect supercell, and band edges in the primitive cell, in our DFT code (170 atoms): 17 s on one H200.", "HISS in our DFT code: both charges' relaxations, the points of both curves, and the searches for lower electronic states (171 atoms): 351 s on one H100.", "HISS relaxation of the perfect supercell, and band edges in the primitive cell, in our DFT code (170 atoms): 51 s on one H200.", "r²SCAN in our DFT code: both charges' relaxations, the points of both curves, and the searches for lower electronic states (171 atoms): 2,966 s on 32 vCPUs (Intel Xeon).", "r²SCAN relaxation of the perfect supercell, and band edges in the primitive cell, in our DFT code (170 atoms): 20 s on 32 vCPUs (AMD EPYC).", "two points in the RPA on HSE06's orbitals in our DFT code, in the small cell, 2 runs (81 atoms): 118 to 193 s each on one H100."]}